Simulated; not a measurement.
{"formula": "NaHSeO4", "space_group": "P2_1/c", "property": "orbital make-up of the electronic states", "method": {"name": "r²SCAN, with Löwdin's projections of the states", "program": "our DFT code", "known_error": "In our tests on 61 crystals, our DFT code and VASP agreed within 0.05 eV on a centre and 1 point on a share nine times in ten, but another choice of orbitals often changes a share by 10 to 60% of itself, and typically moves a centre by 0.1 eV, or by 0.3 for an early metal's d and 0.7 for a metal's p."}, "notes": ["Our DFT code projects the states on free atoms' orbitals, made orthogonal by Löwdin's method, and our own script averages over energy, so counts and shares are approximate.", "A shell's centre is the mean energy of the middle 80% of its filled states, over all its element's atoms, and its marks are the means around their 10% and 90% points. Its count includes its share of the bonds, so a formally empty shell has one too.", "What a shell has below the lowest energy that is counted, as in the 2s bands of N, O and F, is left out, so its count can be short.", "Energies are from the valence-band top, and states are counted down to −12 eV. A shell may have gaps between its marks, so its centre is a mean and needn't be a level. Weight in a distant band can pull a mark far out, and the centre too.", "The shares of the highest filled and the lowest empty state are means over any states that are degenerate with them. Those within 0.3 eV can differ, since a flatter band nearby can outweigh that state.", "These states are calculated without spin–orbit coupling, which would split Se 4p.", "The remaining notes are on the crystal's structure and ground state.", "The gap in r²SCAN is typically 20 to 30% too narrow, by our tests."], "caution": "Some of these results are doubtful; see the notes after them.", "structure": {"cell": {"a": 5.283, "b": 7.899, "c": 9.34, "beta": 111.83}, "sites": [["Na", "4e", -0.0028, 0.0019, 0.2954], ["H", "4e", 0.3731, 0.0366, 0.1317], ["Se", "4e", 0.4151, 0.7252, 0.5619], ["O", "4e", 0.2294, 0.6086, 0.0484], ["O", "4e", 0.2683, 0.2456, 0.8232], ["O", "4e", 0.2714, 0.5677, 0.6393], ["O", "4e", 0.3808, 0.6552, 0.3907]], "relaxed_in": "r²SCAN", "starting_structure": "a measured one from the Crystallography Open Database"}, "values": {"filled_shells": {"H 1s": {"electrons_per_atom": 0.3, "centre_eV": -6.62, "lower_mark_eV": -9.7, "upper_mark_eV": -3.4}, "Se 4p": {"electrons_per_atom": 1.5, "centre_eV": -5.01, "lower_mark_eV": -6.8, "upper_mark_eV": -2.9}, "O 2p": {"electrons_per_atom": 4.9, "centre_eV": -2.01, "lower_mark_eV": -6.0, "upper_mark_eV": -0.2}}, "shares_within_0.3_eV_of_the_valence_band_top_percent": {"O 2p": 99, "the rest": 1}, "shares_within_0.3_eV_of_the_conduction_band_bottom_percent": {"O 2p": 31, "H 1s": 3, "the rest": 65}, "shares_of_the_highest_filled_state_percent": {"O 2p": 99, "the rest": 1}, "shares_of_the_lowest_empty_state_percent": {"O 2p": 28, "H 1s": 3, "the rest": 69}}, "ground_state": {"method": "r²SCAN", "program": "our DFT code", "energy_above_hull_meV_per_atom": 0, "magnetic_order": "none"}, "notes_on_the_results": {"notes": ["The rest of the states lies in shells that aren't named, such as most elements' outer s, or in no orbital, as between the atoms. At the conduction-band bottom it is so large that the named shells are a poor description. Most metals' empty p shells aren't projected on, so their neighbours' counts and shares take in part of that weight."]}, "run_times": {"this_property": ["Our DFT code, r²SCAN single point with density of states (28 atoms, 60 k-points, 539-point k-mesh for the density of states): 42 s on 16 vCPUs (AMD EPYC)."]}}